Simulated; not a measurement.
{"formula": "C10H8O2", "space_group": "P-1", "property": "band gap", "method": {"name": "HSE06, without phonons or spin–orbit coupling, but for the values that name the coupling", "program": "dft", "known_error": ""}, "notes": ["HSE06's band edges were sought on its k-mesh, at points where the ground state's bands lie at or near their edges, and where its own levels pointed to a narrower gap. So a place that symmetry doesn't fix is usually taken from those bands, and is only rough.", "Coordinates of k are in the reciprocal axes of the conventional cell."], "caution": "The crystal's structure or ground state is in some doubt; see the notes after the results.", "values": {"band_gap_eV": 3.78, "gap_type": "indirect", "valence_top_at": "zone-boundary point k = (0, 0.5, 0.5)", "conduction_bottom_at": "near k = (0.13, −0.08, 0.13)", "least_direct_gap_eV": 3.84, "least_direct_gap_at": "near k = (0.04, 0.33, 0.37)", "band_gap_with_spin_orbit_eV": 3.78}, "structure": {"cell": {"a": 4.1, "b": 10.025, "c": 9.87, "alpha": 67.47, "beta": 81.04, "gamma": 88.14}, "sites": [["C", "2i", 0.0066, 0.2831, 0.5078], ["C", "2i", 0.0733, 0.1826, 0.3177], ["C", "2i", 0.059, 0.8034, 0.9584], ["C", "2i", 0.1054, 0.7051, 0.7697], ["C", "2i", 0.1281, 0.178, 0.4548], ["C", "2i", 0.167, 0.605, 0.5795], ["C", "2i", 0.2255, 0.5964, 0.7185], ["C", "2i", 0.2302, 0.9424, 0.8763], ["C", "2i", 0.3741, 0.0578, 0.8136], ["C", "2i", 0.4151, 0.4775, 0.8051], ["H", "2i", 0.0501, 0.2782, 0.615], ["H", "2i", 0.1078, 0.7607, 0.0728], ["H", "2i", 0.2077, 0.1854, 0.0402], ["H", "2i", 0.1711, 0.0991, 0.2801], ["H", "2i", 0.2689, 0.0906, 0.5213], ["H", "2i", 0.2622, 0.521, 0.5421], ["H", "2i", 0.4973, 0.1613, 0.7608], ["H", "2i", 0.4623, 0.4773, 0.9121], ["O", "2i", 0.1749, 0.6935, 0.9035], ["O", "2i", 0.479, 0.6196, 0.2347]], "relaxed_in": "r²SCAN+rVV10", "starting_structure": "a measured one from the Crystallography Open Database"}, "ground_state": {"method": "r²SCAN+rVV10", "program": "dft", "energy_above_hull_meV_per_atom": 345, "band_gap_eV": 2.95, "magnetic_order": "none"}, "notes_on_the_results": {"notes": ["Spin–orbit coupling doesn't change the gap in r²SCAN on this structure, and so is taken not to change HSE06's.", "The remaining notes are on the crystal's structure and ground state.", "Its volume ends 10% smaller and its cell's a ends 8% shorter than in the measured structure from which it began. The calculation leaves out thermal and zero-point expansion."]}, "run_times": {"this_property": ["HSE06 single point with band energies (40 atoms, 30 k-points, bands at 10 k-points): 15 s on 16 vCPUs (AMD EPYC).", "r²SCAN single point, 2 runs (40 atoms): 3 s (30 k-points) and 26 s (120 k-points) on 16 vCPUs.", "r²SCAN single point with band energies, 2 runs (40 atoms, 30 k-points): 9 s (bands at 37 k-points) and 15 s (bands at 97 k-points) on 16 vCPUs (Intel Xeon).", "r²SCAN+SOC single point with band energies (40 atoms, 30 k-points, with a search for the band edges over many further k-points): 34 s on 16 vCPUs (Intel Xeon).", "Together these used 27 vCPU-minutes.", "Of these, the runs added for a study of the band edges with spin–orbit coupling (methods run: r²SCAN, r²SCAN+SOC) used 23 vCPU-minutes.", "A calculation may also rest on runs that weren't added for it."]}}